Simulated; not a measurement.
{"material": "amorphous SiO₂/largely crystalline HfO₂ with an oxide layer of 50% Be and 50% Mg, at 10.9×10¹⁴ cations/cm²", "family": "thinner and thicker dipole layers between amorphous silica and largely crystalline hafnia", "design": {"dopant": "Be", "codopant": "Mg", "share": 50, "cations": 12}, "added_cations_1e14_per_cm2": {"Be": 5.44, "Mg": 5.44}, "method": "Learned potentials made this structure. NEP89 quenched the two films, and PET-MAD relaxed them, and then, with every mass set to 25 u, melted the middle of the stack at 5000 K, held it at 3200 K for 4.5 ps, cooled it to 1400 K in 9 ps and then to 100 K, and relaxed it. r²SCAN at 500 eV (PAW, Γ point, dipole correction) then relaxed it for up to 12 steps, towards 0.12 eV/Å. Atoms tagged 0 stayed where the potentials put them, and those tagged 2 moved as one body. The undoped stacks' and crystalline oxides' values were calculated beforehand in the DFT code, with the same PAW files. A threshold shift is the vacuum step of a blank, which is the same stack with a layer of HfO₂, less this stack's. The blank's layer has as many cations as this one. What HSE06 adds to the blank is taken from a blank with eight. No cell was tested for whether bonds still join the silica to the hafnia.", "check_against_measurements": "At this dose the method failed its check. With La, Al and Y, mean shifts from the blank were 0.37 V off, where predicting no shift gives 0.29, though the three came out in the measured order. From the stack with no layer, which wasn't the check's zero, they were 0.20 V off. The measured values were interpolated or scaled from other doses, and the other elements and quantities are unchecked at this one. No measured shift was compared for Be. Measured with Mg alone, in other stacks: −0.2 V (Ritzenthaler et al., ICICDT 2015) and −0.5 V (Sato et al., VLSI Symposium 2008), both at unknown doses.", "limits": "There is no silicon channel, gate metal or fixed charge, and the layer was put at the interface by hand. The potentials have no explicit long-range electrostatics. PET-MAD's energies favour large dipoles more than r²SCAN's do, so it probably exaggerates differences between layers. The slab's free faces can set its gap. The melt's height is fixed by an assumed volume for each oxide, which the added thickness mostly repeats.", "note": "This is one small glass. Its step scatters from glass to glass by 0.6 to 1.2 V, depending on the layer, so only the mean of many is a prediction. A state's shares are as the DFT code divides it among the atoms, and another division would give other shares.", "zero_of_the_shifts": "The blank only adds HfO₂ to HfO₂, which should shift nothing, yet its vacuum step lies 0.41 ± 0.05 V from that of the stack with no layer, for an unknown cause. So the zero of these shifts is unsure by about that much, and those from the blank were mostly more negative than the measured ones. This layer's mean shift is negative from the blank and positive from the stack with no layer, so the calculation doesn't show which way it moves a threshold.", "threshold_shift_of_all_cells_V": {"mean": -0.399, "standard_error": 0.084, "cells": 128, "mean_from_the_stack_with_no_layer": 0.011}, "r2SCAN": {"vacuum_step_hafnia_less_silica_eV": 0.756, "slab_gap_eV": 2.318, "highest_filled_state_shares": {"O": 0.94, "Si": 0.0, "Hf": 0.05, "Be": 0.0, "Mg": 0.0}, "lowest_empty_state_shares": {"O": 0.5, "Si": 0.49, "Hf": 0.0, "Be": 0.01, "Mg": 0.01}, "threshold_shift_V": -2.041, "largest_force_left_eV_per_angstrom": 0.086, "dopants": {"Be": {"effective_coordination_number": 2.97, "oxygen_bond_angstrom": 1.538, "share_of_its_oxygens_on_Si": 0.41, "share_of_its_oxygens_on_Hf": 0.47}, "Mg": {"effective_coordination_number": 3.92, "oxygen_bond_angstrom": 1.994, "share_of_its_oxygens_on_Si": 0.41, "share_of_its_oxygens_on_Hf": 0.55}}, "Si_O_Si_bridges": 42, "oxygens_on_one_Si": 11, "O_O_bonds": 0}, "structure_from_the_learned_potentials": {"cell_angstrom": [10.5, 10.5, 29.0], "elements": "O O Si Si Si Si O Si O O O Si O O O O O O O O Si Si Si Si O O O O O O O Si O O O O O O Si O Si O O O Si Si Si Si O O Si Si Si O O O Si O O O O O O Si Si Si O O O O O O Hf O O O Hf O Hf O O Hf Hf O Hf O O O O Hf O Hf Hf O O O O O O O O O O O O O O O O Hf O O Hf Hf O Hf O O O O Hf Hf Hf O Hf Hf Hf Hf O O O O O O Hf O O O O Hf Hf O O Hf O Be O O O Be Mg Mg O Mg Be Be O Mg O O Be O O Mg O Mg O Be", "tags": "010000111110011101010010010000100010011011011011111011111011000100110000112111222221222122211122112221212111111212222112121212211211222112112121111111111111111111111111", "positions_angstrom": [[1.488, 1.186, 7.184], [3.844, 1.181, 10.502], [5.208, 3.607, 6.528], [2.001, 6.512, 8.749], [0.108, 1.765, 7.879], [2.524, 10.424, 6.958], [0.329, 3.69, 11.349], [8.068, 0.862, 12.117], [3.629, 3.354, 11.712], [3.495, 1.218, 13.292], [7.035, 2.126, 12.26], [10.142, 4.735, 8.179], [2.964, 9.984, 8.477], [9.464, 8.717, 10.766], [4.471, 9.196, 10.171], [0.009, 1.201, 14.621], [0.076, 7.246, 5.385], [0.28, 8.174, 13.066], [6.92, 10.474, 6.397], [7.493, 6.445, 15.295], [5.449, 0.636, 6.731], [6.545, 5.991, 6.67], [4.336, 4.791, 11.957], [3.738, 6.014, 6.393], [5.057, 3.62, 8.145], [6.628, 3.734, 10.133], [7.717, 6.801, 5.914], [5.443, 2.107, 6.052], [2.614, 6.814, 5.561], [1.752, 9.341, 6.027], [2.429, 7.264, 10.141], [5.653, 4.68, 9.208], [9.348, 0.839, 7.37], [1.266, 7.563, 7.753], [6.934, 7.953, 10.47], [9.539, 5.99, 7.358], [3.376, 6.123, 7.978], [3.364, 8.344, 12.408], [9.676, 4.783, 11.043], [9.103, 8.836, 6.5], [4.66, 8.363, 13.512], [0.344, 1.749, 9.47], [10.342, 3.314, 7.398], [9.478, 1.484, 11.664], [7.002, 3.627, 11.692], [9.23, 7.217, 6.314], [3.188, 1.834, 11.845], [9.06, 0.472, 14.882], [4.661, 5.339, 10.389], [9.213, 4.529, 9.5], [0.292, 2.106, 11.041], [4.172, 0.146, 9.356], [3.484, 8.187, 10.864], [8.375, 4.46, 12.013], [8.26, 7.319, 12.641], [10.237, 6.247, 11.316], [9.728, 7.656, 12.013], [7.96, 9.428, 8.594], [1.59, 1.493, 11.79], [7.477, 10.447, 10.946], [6.523, 4.466, 6.102], [3.907, 4.44, 5.965], [3.986, 0.092, 6.211], [7.983, 9.104, 10.156], [1.427, 7.761, 6.136], [8.323, 10.082, 7.168], [5.911, 4.511, 12.557], [3.532, 5.643, 12.982], [5.176, 6.732, 6.203], [1.083, 5.178, 8.789], [6.45, 5.825, 8.321], [5.37, 0.556, 8.35], [7.487, 1.915, 19.53], [4.975, 1.225, 17.656], [7.516, 4.274, 21.793], [0.356, 8.291, 17.45], [5.81, 9.732, 18.078], [9.268, 5.654, 19.951], [7.516, 8.055, 23.172], [0.521, 6.808, 21.59], [4.016, 4.28, 21.802], [5.766, 5.391, 22.076], [4.014, 8.058, 23.178], [9.327, 8.206, 19.617], [5.766, 0.147, 22.084], [0.516, 4.279, 21.802], [9.266, 1.509, 23.565], [3.349, 3.087, 18.272], [2.265, 1.514, 23.572], [4.016, 2.81, 23.196], [5.766, 1.511, 23.562], [0.528, 7.124, 19.514], [7.393, 6.939, 19.414], [2.298, 0.93, 19.859], [2.266, 9.206, 23.609], [2.266, 3.959, 23.615], [5.745, 5.804, 19.967], [0.368, 0.368, 17.841], [9.262, 3.954, 23.614], [0.519, 9.533, 21.792], [4.008, 1.561, 21.609], [2.436, 1.012, 16.053], [2.264, 6.764, 23.556], [4.058, 7.702, 14.87], [7.514, 1.556, 21.607], [9.287, 2.909, 19.829], [0.536, 3.174, 17.928], [3.72, 9.12, 17.331], [5.538, 8.186, 19.314], [3.759, 2.361, 16.343], [7.521, 0.46, 17.984], [4.004, 6.809, 21.592], [9.19, 9.632, 18.171], [0.518, 8.056, 23.177], [5.768, 9.202, 23.604], [2.266, 0.152, 22.09], [7.516, 9.529, 21.786], [3.536, 6.163, 17.663], [8.299, 0.038, 13.473], [4.014, 9.534, 21.792], [1.845, 9.71, 16.975], [0.516, 2.809, 23.197], [4.283, 1.825, 19.572], [9.267, 6.759, 23.544], [0.434, 1.662, 19.426], [9.266, 5.39, 22.076], [2.266, 5.396, 22.081], [3.937, 6.96, 19.453], [5.726, 0.325, 19.95], [5.769, 3.956, 23.615], [2.848, 4.147, 15.906], [2.24, 8.116, 19.524], [5.764, 6.762, 23.543], [0.518, 1.561, 21.61], [7.516, 2.807, 23.193], [2.228, 5.462, 19.88], [9.307, 0.374, 19.886], [9.265, 9.2, 23.602], [0.483, 5.858, 17.836], [9.22, 4.33, 18.315], [9.267, 0.146, 22.085], [5.276, 1.839, 15.127], [7.514, 6.803, 21.588], [2.232, 4.696, 17.883], [5.167, 9.862, 13.631], [4.852, 0.794, 14.054], [1.597, 9.303, 15.061], [8.983, 9.67, 15.861], [5.864, 9.187, 16.124], [8.133, 5.55, 16.303], [6.784, 1.822, 16.572], [9.981, 2.784, 15.832], [7.851, 5.821, 17.832], [1.758, 0.547, 14.19], [0.573, 6.92, 16.671], [0.968, 8.028, 14.427], [1.178, 6.754, 15.301], [7.535, 8.276, 15.859], [5.817, 2.936, 19.93], [7.638, 3.088, 17.892], [6.949, 7.726, 11.93], [9.252, 4.498, 16.207], [7.541, 8.428, 17.885], [2.937, 5.923, 14.858], [8.321, 1.76, 15.492], [7.1, 5.973, 13.556], [5.785, 7.394, 12.856], [4.486, 8.576, 16.084]]}, "structure_after_r2SCAN": {"cell_angstrom": [10.5, 10.5, 29.0], "elements": "O O Si Si Si Si O Si O O O Si O O O O O O O O Si Si Si Si O O O O O O O Si O O O O O O Si O Si O O O Si Si Si Si O O Si Si Si O O O Si O O O O O O Si Si Si O O O O O O Hf O O O Hf O Hf O O Hf Hf O Hf O O O O Hf O Hf Hf O O O O O O O O O O O O O O O O Hf O O Hf Hf O Hf O O O O Hf Hf Hf O Hf Hf Hf Hf O O O O O O Hf O O O O Hf Hf O O Hf O Be O O O Be Mg Mg O Mg Be Be O Mg O O Be O O Mg O Mg O Be", "tags": "010000111110011101010010010000100010011011011011111011111011000100110000112111222221222122211122112221212111111212222112121212211211222112112121111111111111111111111111", "positions_angstrom": [[1.488, 1.186, 7.184], [3.847, 1.198, 10.474], [5.208, 3.607, 6.528], [2.001, 6.512, 8.749], [0.108, 1.765, 7.879], [2.524, 10.424, 6.958], [0.337, 3.72, 11.316], [8.07, 0.873, 12.095], [3.65, 3.33, 11.708], [3.504, 1.143, 13.247], [7.03, 2.13, 12.258], [10.142, 4.735, 8.179], [2.964, 9.984, 8.477], [9.452, 8.742, 10.761], [4.456, 9.205, 10.174], [0.073, 1.069, 14.536], [0.076, 7.246, 5.385], [0.296, 8.183, 13.047], [6.92, 10.474, 6.397], [7.576, 6.334, 15.241], [5.449, 0.636, 6.731], [6.545, 5.991, 6.67], [4.332, 4.775, 11.945], [3.738, 6.014, 6.393], [5.057, 3.62, 8.145], [6.638, 3.731, 10.114], [7.717, 6.801, 5.914], [5.443, 2.107, 6.052], [2.614, 6.814, 5.561], [1.752, 9.341, 6.027], [2.433, 7.272, 10.126], [5.653, 4.68, 9.208], [9.348, 0.839, 7.37], [1.266, 7.563, 7.753], [6.912, 7.988, 10.462], [9.539, 5.99, 7.358], [3.376, 6.123, 7.978], [3.367, 8.311, 12.41], [9.674, 4.805, 11.029], [9.103, 8.836, 6.5], [4.677, 8.308, 13.509], [0.325, 1.756, 9.459], [10.342, 3.314, 7.398], [9.457, 1.544, 11.636], [6.997, 3.62, 11.679], [9.23, 7.217, 6.314], [3.188, 1.816, 11.834], [9.12, 0.362, 14.814], [4.652, 5.32, 10.37], [9.203, 4.543, 9.486], [0.29, 2.131, 11.031], [4.172, 0.146, 9.356], [3.499, 8.171, 10.871], [8.365, 4.471, 11.98], [8.255, 7.324, 12.608], [10.224, 6.275, 11.278], [9.726, 7.68, 12.006], [7.96, 9.428, 8.594], [1.595, 1.507, 11.728], [7.473, 10.504, 10.889], [6.523, 4.466, 6.102], [3.907, 4.44, 5.965], [3.986, 0.092, 6.211], [7.97, 9.131, 10.162], [1.427, 7.761, 6.136], [8.323, 10.082, 7.168], [5.902, 4.499, 12.532], [3.507, 5.621, 12.95], [5.176, 6.732, 6.203], [1.083, 5.178, 8.789], [6.45, 5.825, 8.321], [5.37, 0.556, 8.35], [7.551, 1.79, 19.46], [5.045, 1.121, 17.572], [7.579, 4.131, 21.708], [0.412, 8.178, 17.375], [5.871, 9.61, 18.016], [9.343, 5.532, 19.868], [7.58, 7.912, 23.087], [0.584, 6.665, 21.505], [4.08, 4.136, 21.717], [5.83, 5.247, 21.991], [4.078, 7.915, 23.093], [9.388, 8.095, 19.55], [5.83, 0.003, 22.0], [0.58, 4.136, 21.717], [9.329, 1.366, 23.48], [3.424, 2.993, 18.209], [2.328, 1.371, 23.487], [4.079, 2.667, 23.111], [5.83, 1.368, 23.477], [0.569, 6.999, 19.45], [7.435, 6.805, 19.339], [2.357, 0.788, 19.725], [2.33, 9.063, 23.524], [2.329, 3.815, 23.53], [5.804, 5.674, 19.866], [0.393, 0.272, 17.744], [9.326, 3.811, 23.529], [0.582, 9.39, 21.707], [4.072, 1.418, 21.524], [2.517, 0.9, 16.043], [2.328, 6.62, 23.47], [4.087, 7.619, 14.847], [7.578, 1.413, 21.522], [9.355, 2.793, 19.759], [0.599, 3.046, 17.845], [3.8, 9.023, 17.31], [5.596, 8.057, 19.245], [3.823, 2.27, 16.295], [7.583, 0.338, 17.901], [4.068, 6.666, 21.507], [9.241, 9.511, 18.109], [0.581, 7.913, 23.092], [5.832, 9.059, 23.519], [2.33, 0.009, 22.005], [7.58, 9.386, 21.701], [3.584, 6.063, 17.555], [8.334, -0.016, 13.394], [4.078, 9.39, 21.707], [1.91, 9.602, 16.999], [0.579, 2.666, 23.112], [4.353, 1.706, 19.498], [9.331, 6.616, 23.459], [0.486, 1.539, 19.356], [9.33, 5.247, 21.991], [2.329, 5.253, 21.996], [3.997, 6.833, 19.373], [5.786, 0.196, 19.858], [5.833, 3.813, 23.53], [2.873, 4.032, 15.832], [2.286, 7.987, 19.435], [5.828, 6.619, 23.458], [0.581, 1.418, 21.524], [7.579, 2.664, 23.108], [2.305, 5.326, 19.79], [9.371, 0.252, 19.803], [9.328, 9.056, 23.517], [0.541, 5.741, 17.753], [9.278, 4.21, 18.248], [9.331, 0.003, 22.0], [5.325, 1.784, 15.044], [7.578, 6.659, 21.503], [2.287, 4.587, 17.821], [5.193, 9.807, 13.572], [4.885, 0.737, 14.001], [1.684, 9.188, 15.074], [9.039, 9.543, 15.76], [5.919, 9.067, 16.042], [8.211, 5.416, 16.235], [6.846, 1.711, 16.506], [10.091, 2.631, 15.856], [7.913, 5.699, 17.752], [1.833, 0.422, 14.232], [0.614, 6.809, 16.606], [1.004, 7.967, 14.406], [1.183, 6.659, 15.216], [7.593, 8.16, 15.815], [5.887, 2.807, 19.85], [7.709, 2.968, 17.82], [6.94, 7.72, 11.916], [9.321, 4.365, 16.129], [7.594, 8.308, 17.819], [2.958, 5.84, 14.86], [8.398, 1.645, 15.442], [7.129, 5.938, 13.512], [5.776, 7.333, 12.813], [4.539, 8.467, 16.064]]}, "run_times": ["melt and quench of 2 cells with the learned potential PET-MAD, 64 runs (168 atoms): 2,767 to 6,503 s each on 4 vCPUs (AMD EPYC, Intel Xeon).", "r²SCAN relaxation, 128 runs (168 atoms): 121 to 727 s each on 16 vCPUs (AMD EPYC, Intel Xeon).", "HSE06 single point, 4 runs (168 atoms): 395 to 955 s each on 16 vCPUs (AMD EPYC, Intel Xeon)."]}